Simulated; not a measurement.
{"formula": "Cs2Rb3AgCl6", "space_group": "C2/m", "property": "effective masses", "method": {"name": "r²SCAN+rVV10 without spin–orbit coupling or phonons, as the bare bands' conductivity masses, averaged over each edge's carriers at 300 K", "program": "The DFT code and BoltzTraP2 26.3.1", "known_error": "We have no test on bands as narrow as its holes', whose masses depend strongly on the functional, and whose real carriers often hop as small polarons, while in our tests the electrons' masses of 12 semiconductors were 8% off HSE06's."}, "notes": ["A carrier's mass is the harmonic mean over directions.", "The distance to the next band is the least at one k-point, among the states within 0.1 eV of the edge.", "A density-of-states mass gives the effective density of states at 300 K, and can lie under the conductivity mass where a band isn't parabolic.", "Values are capped at 50 mₑ. A heavier mass is only rough, and the interpolation's noise can make it far too light.", "Coordinates of k are in the reciprocal axes of the conventional cell.", "The remaining notes are on the crystal's structure and ground state.", "r²SCAN+rVV10 puts Cu's and Ag's filled d levels too high, so such a compound's gap is typically 1 to 2 eV too narrow, and can close."], "structure": {"cell": {"a": 8.131, "b": 13.894, "c": 7.906, "beta": 109.12}, "sites": [["Cs", "4g", 0, 0.1704, 0], ["Rb", "2c", 0, 0, 0.5], ["Rb", "4h", 0, 0.3341, 0.5], ["Ag", "2b", 0, 0.5, 0], ["Cl", "4i", 0.3148, 0, 0.201], ["Cl", "8j", 0.2481, 0.1595, 0.7336]], "relaxed_in": "r²SCAN+rVV10", "starting_structure": "a calculated one from the Alexandria database"}, "values": {"electron_mass_mₑ": 0.48, "electron_masses_by_direction_mₑ": {"at 6° from [10−1]": 0.42, "at 4° from [101]": 0.51, "along b": 0.53}, "electron_density_of_states_mass_mₑ": 0.48, "effective_density_of_conduction_states_at_300_K_per_cm3": 8.3e+18, "conduction_bottom_at": "Γ", "distance_to_the_next_conduction_band_eV": 2.05, "hole_mass_mₑ": 34, "hole_masses_by_direction_mₑ": {"at 2° from [101]": 13, "along [10−1]": "over 50", "along b": "over 50"}, "hole_density_of_states_mass_mₑ": 18, "effective_density_of_valence_states_at_300_K_per_cm3": 1.9e+21, "valence_top_at": "zone-boundary point k = (0.5, 0.5, 0)", "distance_to_the_next_valence_band_eV": 0.63}, "ground_state": {"method": "r²SCAN+rVV10", "program": "dft", "energy_above_hull_meV_per_atom": 72, "magnetic_order": "none"}, "notes_on_the_results": {"notes": ["Holes, whose edge lies at the zone-boundary point k = (0.5, 0.5, 0): 13.2 mₑ at 2° from [101], 74 along [10−1] and 3400 along b, with a harmonic mean of 33.6. Their density-of-states mass, with all bands and valleys, is 18.0 mₑ. At the edge's own wavevector, the next band lies 0.75 eV lower. Among the states within 0.1 eV of the edge, that vertical distance falls to about 0.63 eV."]}, "run_times": {"this_property": ["r²SCAN+rVV10 single point with band energies, 5 runs (12 atoms, 3×3×3 k-mesh): from 4 s (bands at 46 k-points) to 24 s (bands at 320 k-points) on 16 vCPUs, summing to 61 s.", "r²SCAN+rVV10 single point with band energies (12 atoms, 3×3×3 k-mesh, bands at 1 k-point): 14 s on 4 vCPUs (Intel Xeon).", "BoltzTraP2, band interpolation and Boltzmann transport (12 atoms, 2 bands, 267 irreducible k-points): 3 s on 4 vCPUs (Intel Xeon).", "Together these used 17 vCPU-minutes."]}}